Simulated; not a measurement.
{"formula": "LaAs2", "space_group": "Cmce", "property": "Bader charges", "method": {"name": "r²SCAN+rVV10, with Bader's analysis of the density", "program": "our DFT code", "known_error": "In our tests on over 100 crystals, our DFT code's and VASP's mean charges of an element differed by 0.01 e in the median, and by about 0.3 e at most, in perchlorates, where our DFT code's match a calculation with all the electrons."}, "notes": ["Sites are numbered by element in the order of the structure's list, and are given only where an element's atoms differ by 0.05 e or more.", "A Bader charge is not an oxidation state: in a salt it's usually smaller, and in an alloy it also counts how the atoms share the space.", "Our own script averages the atoms' charges, and gives any maximum of the density on a bond between two like atoms of a non-metal or metalloid to those atoms.", "Electrons between the atoms, as in an electride, count as an atom's unless the density has a maximum there."], "caution": "The crystal's structure or ground state is in some doubt; see the notes after the results.", "structure": {"cell": {"a": 5.875, "b": 5.718, "c": 17.74}, "sites": [["La", "8f", 0, 0.1251, 0.1109], ["As", "8e", 0.25, 0.3634, 0.25], ["As", "8f", 0, 0.1186, 0.444]], "relaxed_in": "r²SCAN+rVV10", "starting_structure": "a guess, made by putting other elements into another crystal's structure, and relaxing or resizing it with learned potentials"}, "values": {"mean_charges_e": {"La": 1.6, "As": -0.8}, "charges_of_unlike_sites_e": {"As1": -0.61, "As2": -0.99}, "mean_basin_volumes_Å3": {"La": 21.6, "As": 26.5}}, "ground_state": {"method": "r²SCAN+rVV10", "program": "our DFT code", "energy_above_hull_meV_per_atom": 65, "magnetic_order": "none"}, "notes_on_the_results": {"notes": ["The remaining notes are on the crystal's structure and ground state.", "The crystal lies 65 meV per atom above another structure of this formula, one from the Materials Project in space group P2_1/c."]}, "run_times": {"this_property": ["Our DFT code, r²SCAN+rVV10 single point with Bader charges (12 atoms, 288 k-points): 12 s on 16 vCPUs (AMD EPYC)."]}}